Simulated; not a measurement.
{"formula": "NH4FrF2", "space_group": "Pnma", "property": "band gap", "method": {"name": "HSE06, without phonons or spin–orbit coupling, but for the values that name the coupling", "program": "dft"}, "notes": ["The change that spin–orbit coupling makes to the gap is from HSE06 made self-consistent with it.", "Coordinates of k are in the reciprocal axes of the conventional cell.", "The remaining notes are on the crystal's structure and ground state.", "Nearly all the compounds of Fr from which the hull is built are copies of like elements' compounds, so a missing competing phase is likelier than usual."], "values": {"band_gap_eV": 7.2, "gap_type": "indirect", "valence_top_at": "zone-boundary point k = (0, 0.5, 0.5)", "conduction_bottom_at": "Γ", "least_direct_gap_eV": 7.34, "least_direct_gap_at": "Γ", "band_gap_with_spin_orbit_eV": 7.0, "least_direct_gap_with_spin_orbit_eV": 7.08}, "structure": {"cell": {"a": 7.297, "b": 4.224, "c": 13.788}, "sites": [["Fr", "4c", 0.1156, 0.25, 0.1422], ["N", "4c", 0.3534, 0.25, 0.8901], ["H", "4c", 0.2601, 0.25, 0.8321], ["H", "4c", 0.482, 0.25, 0.8585], ["H", "8d", 0.1702, 0.5479, 0.4323], ["F", "4c", 0.1301, 0.25, 0.7395], ["F", "4c", 0.2521, 0.25, 0.4931]], "relaxed_in": "r²SCAN", "starting_structure": "a guess, made by putting other elements into another crystal's structure, with its cell estimated from like compounds, by learned potentials and a fit to DFT's volumes"}, "ground_state": {"method": "r²SCAN", "program": "dft", "energy_above_hull_meV_per_atom": 0, "band_gap_eV": 6.0, "band_gap_with_spin_orbit_eV": 5.87, "magnetic_order": "none"}, "notes_on_the_results": {"on_the_method": {"known_error": "In our tests on 19 halides to which it gave over 6 eV, HSE06 was 2 eV narrower than the measured gap on average."}}, "run_times": {"this_property": ["HSE06 single point with band energies (32 atoms, 18 k-points, bands at 6 k-points): 22 s on 32 vCPUs (Intel Xeon).", "HSE06 single point with band energies (32 atoms, 8 k-points, bands at 2 k-points): 16 s on 16 vCPUs (Intel Xeon).", "HSE06+SOC single point with band energies (32 atoms, 8 k-points, bands at 2 k-points): 7.6 min on 32 vCPUs (Intel Xeon).", "Together these used 4.3 vCPU-hours."]}}